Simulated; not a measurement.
{"formula": "CuSnH2F8", "space_group": "P-1", "property": "refractive index and optical absorption", "method": {"name": "r²SCAN+rVV10 by independent particles, moved to HSE06's gap, without excitons, local fields, phonons or spin–orbit coupling", "program": "dft", "known_error": "We have no test on magnets, and in our tests on 54 other crystals with direct gaps over 1.2 eV, it missed the refractive index measured below the gap by 3% on average."}, "notes": ["The onsets share the error of HSE06's gap. In our tests on 44 magnetic insulators of 3d metals, HSE06 missed the measured gap, mostly an edge of absorption, by 0.7 eV on average, and was usually too wide.", "Coordinates of k are in the reciprocal axes of the conventional cell.", "The remaining notes are on the crystal's structure and ground state.", "Without a U, the gap in r²SCAN+rVV10 of a compound with moments on an open d shell can be several times too narrow.", "r²SCAN+rVV10 can choose the wrong magnetic order, or give one to a crystal that really has none."], "caution": "Some of these results are doubtful; see the notes after them.", "values": {"refractive_index_at_long_wavelengths": 1.44, "electronic_permittivity": 2.07, "refractive_index_at_589_nm": 1.45, "refractive_index_at_589_nm_by_polarisation": {"at 45° from a": 1.4, "another way at 45° from a": 1.45, "at 46° from c": 1.49}, "birefringence_at_long_wavelengths": 0.085, "birefringence_at_589_nm": 0.088, "abbe_number": 96, "onset_of_direct_absorption_at_1_per_μm_eV": 5.23, "onset_above_band_gap_eV": 0.11, "onset_of_direct_absorption_at_10_per_μm_eV": 7.85, "direct_absorption_at_589_nm_per_μm": 0, "efficiency_of_an_ideal_solar_cell_0.5_μm_thick_by_direct_absorption_percent": 0.0}, "structure": {"cell": {"a": 4.57, "b": 4.637, "c": 6.484, "alpha": 98.43, "beta": 90.54, "gamma": 99.47}, "sites": [["Cu", "1a", 0, 0, 0], ["Sn", "1b", 0, 0, 0.5], ["H", "2i", 0.2585, 0.55, 0.851], ["F", "2i", 0.195, 0.1773, 0.2552], ["F", "2i", 0.2215, 0.2703, 0.7469], ["F", "2i", 0.2842, 0.7274, 0.9633], ["F", "2i", 0.2788, 0.7375, 0.5046]], "relaxed_in": "r²SCAN+rVV10", "starting_structure": "a calculated one from the Alexandria database"}, "ground_state": {"method": "r²SCAN+rVV10", "program": "dft", "energy_above_hull_meV_per_atom": 69, "magnetic_order": "ferromagnetic", "kind_of_order_is_decided_in_this_method": false}, "notes_on_the_results": {"notes": ["Every transition is moved up by 3.46 eV, which makes the least direct gap 5.21 eV, as in HSE06. The band gap in HSE06 is 5.12 eV, and without phonons nothing is absorbed between the two.", "The transition across r²SCAN+rVV10's least direct gap, at the zone-boundary point k = (0, 0, 0.5), is forbidden or nearly so: its Kane energy 2|p|²/m is under 0.01 eV. No transition at that point up to 3.0 eV higher has a mean Kane energy of 1 eV.", "Some polarisation reaches 1 per μm at 5.21 eV, and at 5.29 eV all of them do, a spread of 0.08 eV. The first polarisation lies at 8° from c and the last at 33° from a, 84° apart.", "Up to 12 eV, the mean ε₂, smoothed by 0.1 eV, has peaks of 0.76 at 9.0 eV, 0.74 at 9.6 eV and 0.79 at 10.6 eV.", "The shift exceeds the gap that it corrects, so the strength of the absorption near the edge is uncertain. Where that absorption is strong, the index is uncertain too, even at long wavelengths. In a magnet one shift for all transitions is crude, and those within an ion's own shell, which colour many such crystals, are missing. Local fields would lower the index and the absorption most for light polarised perpendicular to its chains.", "The remaining notes are on the crystal's structure and ground state.", "The magnetic order is undecided, since the lowest states are too close to rank with confidence."]}, "run_times": {"this_property": ["HSE06 single point with band energies (12 atoms, 60 k-points, bands at 7 k-points, spin-polarised): 33 s on 16 vCPUs (Intel Xeon).", "r²SCAN+rVV10 single point with independent-particle optics (12 atoms, 288 k-points, 78 bands, k·p interpolation between the k-points, spin-polarised): 31 s on 16 vCPUs (Intel Xeon).", "r²SCAN+rVV10 single point with independent-particle optics (12 atoms, 288 k-points, 1 k-point for the optics, 17 empty bands, spin-polarised): 45 s on 16 vCPUs (Intel Xeon).", "Together these used 29 vCPU-minutes."]}}